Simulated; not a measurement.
{"what": "The passage of one Sc atom through monolayer 1H-WS₂ with one W vacancy.", "series": ["Metals through monolayer 1H-WS₂ with one W vacancy (the metal changes)", "Sc through openings in monolayer 1H-WS₂ (the opening changes)", "Sc through sheets with one metal vacancy (the sheet changes)"], "method": "Plane-wave PAW DFT in our DFT code, with a smooth cutoff about 330 eV, Gaussian smearing of 0.01 eV, a dipole correction and a search for lower electronic states at each minimum and top. Structures, and every value that names no other method, are from r²SCAN+rVV10 on Γ alone, at its own lattice constant. The values of HSE06+rVV10, rev-vdW-DF2, RPBE are single points at those structures, and not their own minima or saddles. HSE06's rVV10 has our DFT code's own fitted damping. RPBE has no dispersion. Each value under energies includes the change that r²SCAN+rVV10 gave on a Γ-centred 3×3 k-mesh. The periodic cell is neutral, with one guest, and the sheet free-standing, with no substrate, metal film or field. Energies are static, with no zero-point or thermal terms, and with collinear spin and no spin–orbit coupling.", "search": "The learned potential PET-MAD-S 1.6 proposed the structures: it dropped the atom on up to ten spots of each face (or of one, where they're alike) and put it at 16 random places in the sheet, all within 2.4 Å of the defect's middle, and relaxed 4 ways through, of which 1 had its minima relaxed in DFT. The minima and tops given here were then relaxed in r²SCAN+rVV10, with every atom free and the cell fixed, the tops by a climbing elastic band. The atom was also dropped into the widest channel in r²SCAN+rVV10 itself. The path is the lowest over all those hops, which may be joined through copies by symmetry. Hops that looked far lower than the highest weren't climbed. No path was tried on which the atom stays behind in place of one of the sheet's, so a lower route may exist.", "lab_check": "The barriers are unchecked, as we found no measured one for a metal's passage through a known opening. Against related measurements, mostly on supported sheets or bulk crystals, r²SCAN+rVV10 missed two of our marks. Taking a top under the free atom's energy plus 0.3 eV as passable, it gave 4 of 5 reported outcomes (3 of them inferred with DFT's help), but not the only one that was blocked, Au at bilayer silica. For K on graphene it gave a binding 46% (0.46 eV) stronger, and a height just over 7% lower, than those on graphite, against marks of 25% and 7%. It met our marks on 6 bond lengths in graphene's holes (1.2% off on average; 4 are EXAFS fits of N-doped carbon powders) and on adatoms' sites and magnetism (5 of 6 right, but not Co's site).", "known_errors": "The search can miss a lower path or minimum. A second one, with other random starts and twice the effort, moved 5 of 58 random cases' barriers by over 0.1 eV: one down by 0.4 eV (53%), and four up by 8 to 14%. Another learned potential led DFT to a barrier over 0.1 eV lower in 2 of 27 (by 4 to 5%), and to such a deeper minimum in 1 of 28 (by 7% of its binding). Cells about twice as large moved 10 barriers by 0.05 eV on average (1.5% of their mean, but 45% of the smallest), and their binding energies by up to 7%, though the cases that depend most on the k-mesh weren't among them. In 4 cases VASP, on the same structures, differed by up to 0.02 eV in the barrier (at most 8%) and up to 0.13 eV in the binding energy (29% of that one).", "definitions": "A minimum counts if the guest has pulled none of the sheet's atoms from its place and lies within 3.2 Å of the defect's axis, or else only where no other was found. A landing is the lowest such one that an atom dropped from that side relaxed into, which can lie within the sheet, or at which the proposed paths stopped at over 2.1 Å from the middle on that side, if the way from there has the same top. A barrier is the path's top over that landing, so it leaves out the energy to get away again afterwards. The binding energy is the free atom's and the empty sheet's, less that of the deepest minimum that counts, which needn't lie on the path. A height is over the sheet's middle plane, as that lies about the atom. The solid metal is hcp Sc.", "empty_sheet": {"cell": "W26S54", "unstrained_lattice_constant_A": 3.17, "faces_are_alike": true, "widest_straight_channel_radius_to_the_nuclei_A": 1.91, "cell_moment_muB": {"r²SCAN+rVV10": 0.0, "HSE06+rVV10": 0.0, "rev-vdW-DF2": 0.0, "RPBE": 0.0}, "highest_filled_and_lowest_empty_level_from_the_upper_vacuum_eV": {"r²SCAN+rVV10": [-5.85, -5.22], "HSE06+rVV10": [-6.18, -5.13]}, "about": "This is the lowest form that was found from starts near the plain cut. One whose atoms have hopped to other sites could be lower.", "largest_move_as_the_opening_relaxed_A": 0.09}, "free_atom_moment_muB": {"r²SCAN+rVV10": 1.0, "HSE06+rVV10": 1.0, "rev-vdW-DF2": 1.0, "RPBE": 1.0}, "outcome": "From above the atom relaxes as far as it does from below, so no barrier was found on the way in. What holds it back is the depth of its minimum. In r²SCAN+rVV10 the opening holds the atom 9.1 eV more tightly than the perfect sheet does, so getting away costs more than passing.", "energies": {"barrier_from_above_eV": {"r²SCAN+rVV10": 0.0}, "binding_energy_eV": {"r²SCAN+rVV10": 10.99, "HSE06+rVV10": 11.3, "rev-vdW-DF2": 10.44, "RPBE": 9.56}, "deepest_minimum_over_the_solid_metal_eV": {"r²SCAN+rVV10": -6.79}, "deepest_minimum_over_an_adatom_on_the_perfect_sheet_eV": {"r²SCAN+rVV10": -9.12, "HSE06+rVV10": -9.87, "rev-vdW-DF2": -8.63, "RPBE": -8.38}}, "agreement": {"binding_energy": "The 4 functionals span 1.74 eV (16% of r²SCAN+rVV10's value), and agree on the sign."}, "landing_from_above": {"height_A": -0.0, "nearest_neighbours_A": {"S": [2.51, 2.51, 2.51, 2.51, 2.51, 2.51], "W": [3.24, 3.24, 3.24, 3.24, 3.25, 3.25]}, "guest_hirshfeld_moment_muB": 0.08, "guest_bader_charge_e": 1.69, "largest_move_of_a_sheet_atom_A": 0.08, "cell_moment_muB": {"r²SCAN+rVV10": 1.0, "HSE06+rVV10": 1.0, "rev-vdW-DF2": 1.0, "RPBE": 1.0}, "highest_filled_and_lowest_empty_level_from_the_upper_vacuum_eV": {"r²SCAN+rVV10": [-5.77, -5.49], "HSE06+rVV10": [-6.03, -5.38]}}, "structures": {"about": "Cartesian positions in Å, from r²SCAN+rVV10, of the guest and of 24 of the sheet's atoms about its way.", "cell": [[14.265, 8.236, 0.0], [-14.265, 8.236, 0.0], [0.0, 0.0, 17.0]], "empty": ["W 3.18 -0.07 0.00", "S -3.12 1.80 1.54", "S -3.12 1.80 -1.54", "S 1.66 -0.96 1.56", "S 1.66 -0.96 -1.56", "W -1.53 2.79 0.00", "S 0.00 1.92 1.56", "S 0.00 1.91 -1.56", "S -1.59 4.62 -1.56", "W 1.53 2.79 0.00", "S 3.12 1.80 1.54", "S 3.12 1.80 -1.54", "W -1.65 -2.72 0.00", "S 0.00 -3.61 1.54", "S 0.00 -3.61 -1.54", "W 1.65 -2.72 0.00", "S 3.21 -3.69 -1.56", "S -3.21 -3.69 1.56", "S -3.21 -3.69 -1.56", "S -4.80 -0.94 1.56", "S -4.80 -0.94 -1.56", "W -3.18 -0.07 0.00", "S -1.66 -0.96 1.56", "S -1.66 -0.96 -1.56"], "landing_from_above": ["Sc -0.01 0.00 0.00", "W 3.24 -0.03 0.00", "S -3.15 1.82 1.54", "S -3.15 1.82 -1.54", "S 1.69 -0.98 1.56", "S 1.69 -0.98 -1.56", "W -1.58 2.83 0.00", "S 0.00 1.96 1.56", "S 0.00 1.96 -1.56", "S -1.59 4.64 -1.57", "W 1.59 2.82 0.00", "S 3.16 1.83 1.55", "S 3.16 1.83 -1.55", "W -1.67 -2.80 0.00", "S 0.00 -3.64 1.54", "S 0.00 -3.64 -1.54", "W 1.67 -2.78 0.00", "S 3.22 -3.70 -1.57", "S -3.22 -3.70 1.57", "S -3.22 -3.70 -1.57", "S -4.82 -0.94 1.57", "S -4.82 -0.94 -1.57", "W -3.26 -0.04 0.00", "S -1.70 -0.98 1.57", "S -1.70 -0.98 -1.57"]}, "run_times": ["relaxation with r²SCAN+rVV10 in our DFT code (3 atoms): 5 s on 8 vCPUs (AMD EPYC).", "starting structures, relaxed by the learned potential PET-MAD-S 1.6 (80 atoms): 46 s on 4 vCPUs (AMD EPYC).", "r²SCAN+rVV10 relaxations in our DFT code, with searches for lower electronic states, 25 runs (80 to 81 atoms): 65 to 369 s each on 16 vCPUs (AMD EPYC, Intel Xeon).", "a search for resting places and paths, by the learned potential PET-MAD-S 1.6 (81 atoms): 567 s on 8 vCPUs (Intel Xeon).", "single points in our DFT code, with searches for lower electronic states, by r²SCAN+rVV10, rev-vdW-DF2, RPBE, 3 runs (1 to 81 atoms): 48 to 1,537 s each on 16 vCPUs (AMD EPYC).", "HSE06+rVV10 single point in our DFT code, started from r²SCAN+rVV10's, with searches for lower electronic states (81 atoms): 69 s on one H100.", "HSE06+rVV10 single point in our DFT code, started from r²SCAN+rVV10's, with searches for lower electronic states, 2 runs (1 to 80 atoms): 12 to 31 s each on one H200.", "r²SCAN+rVV10 relaxation of the solid metal in our DFT code (2 atoms): 35 s on 8 vCPUs (AMD EPYC)."]}